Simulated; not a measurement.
{"formula": "TmMg2", "space_group": "P6_3/mmc", "property": "relaxed structure and formation energy", "method": {"name": "r²SCAN", "program": "our DFT code", "known_error": "On compounds of trivalent lanthanides with 4f in the core in our tests, it missed measured volumes by 1.5% and five formation enthalpies by 0.1 eV per atom on average. Its competing phases and elements may have used one too. Put on one zero, their energies agreed within 0.13 meV per atom in nine of ten, but about one magnetic run in fifty ended in another state."}, "notes": ["A learned potential took the relaxation's first steps, and DFT finished it. No distortion of lower symmetry was looked for, except any that an order of spins or orbitals brings, so the crystal may be unstable against one.", "The hull is built from a list of measured and predicted phases of these elements, in the same method. Most of those were relaxed by a learned potential and then loosely by DFT, which in a few left the potential's cell as it was.", "The states at the Fermi level are averaged over about 0.1 eV.", "A label such as Mg1 counts that element's sites, in the structure's order.", "The relaxed crystal is itself among the listed phases, one from the Materials Project.", "Tm is calculated as trivalent, with its 4f electrons held in the core, so their moment and levels are left out. Its PAW file is pslibrary's, regenerated with an added f projector that was set by agreement with VASP."], "structure": {"cell": {"a": 5.981, "c": 9.737}, "sites": [["Tm", "4f", "1/3", "2/3", 0.0634], ["Mg", "2a", 0, 0, 0], ["Mg", "6h", 0.829, 0.658, 0.25]], "relaxed_in": "r²SCAN", "before_relaxation": {"source": "a calculated one from the Materials Project", "space_group": "P6_3/mmc", "cell": {"a": 5.964, "c": 9.735}, "sites": [["Tm", "4f", "1/3", "2/3", 0.0641], ["Mg", "2a", 0, 0, 0], ["Mg", "6h", 0.8284, 0.6568, 0.25]]}}, "values": {"formation_energy_eV_per_atom": -0.069, "energy_above_hull_meV_per_atom": 0, "band_gap_eV": 0.0, "states_at_fermi_level_per_eV_per_atom": 0.81, "unenhanced_sommerfeld_coefficient_mJ_per_K2_per_mol_of_atoms": 1.91, "density_g_per_cm3": 4.79, "volume_Å3_per_atom": 25.14, "magnetic_order_without_4f_moments": "none", "dimensions_of_bonding": 3, "is_polar": false, "nearest_neighbours_Å": {"Mg–Mg": 2.91, "Tm–Mg": 3.48}, "neighbours": {"Tm": "12 Mg (3 at 3.48, 6 at 3.50 and 3 at 3.51 Å) and 4 Tm (1 at 3.63 and 3 at 3.67 Å)", "Mg1": "6 Mg at 3.01 Å and 6 Tm at 3.51 Å [icosahedron]", "Mg2": "6 Mg (2 at 2.91, 2 at 3.01 and 2 at 3.07 Å) and 6 Tm (2 at 3.48 and 4 at 3.50 Å) [icosahedron]"}, "lowest_mixture_of_other_formulas": [{"formula": "TmMg3", "space_group": "Fm-3m", "share_of_atoms": 0.667, "formation_energy_eV_per_atom": -0.053, "structure_is_from": "the Materials Project"}, {"formula": "TmMg", "space_group": "Pm-3m", "share_of_atoms": 0.333, "formation_energy_eV_per_atom": -0.066, "structure_is_from": "the Materials Project"}], "energy_above_that_mixture_meV_per_atom": -12}, "notes_on_the_results": {"notes": ["The formation energy is relative to hcp Tm (with weak ferromagnetic 5d moments in r²SCAN; another order or stacking of that metal may lie slightly lower) and hcp Mg.", "Another structure of this formula, one from the Materials Project in space group Fd-3m, lies 4 meV per atom above the crystal, which counts as a tie, and has nearly the same volume.", "Formation energies here have false steps from one lanthanide to the next. The energy above the hull mostly cancels these steps. These calculations overstate the lanthanides' contraction. In our r²SCAN tests against measured cells, insulators' volumes were typically 2% too large with Pr or Nd and 1 to 2% too small with Dy to Tm, against 0.5% too large with Y, La or Lu.", "No lower state came from starting with parallel or opposed spins.", "In r²SCAN the crystal came out without moments, but a metal with much Tm can have a lower state with weak 5d moments, as the element has. Its formation energy, and any height above the hull, would then be slightly too high."]}, "run_times": {"relaxation_and_ground_state": ["The learned potential PET-OMat, first guess at the structure, which DFT may not use (12 atoms): 12 s on 4 vCPUs (AMD EPYC).", "Our DFT code, r²SCAN single point, 12 runs (12 atoms): from 10 s (144 k-points, light settings) to 36 s (144 k-points, spin-polarised, light settings) on 4 vCPUs (AMD EPYC), summing to 5.1 min.", "Our DFT code, r²SCAN single point, 4 runs (24 atoms, 72 k-points, spin-polarised, light settings): 14 to 21 s each on 16 vCPUs (AMD EPYC), summing to 72 s.", "Our DFT code, r²SCAN relaxation (12 atoms, 196 k-points, 5 steps): 12 s on 16 vCPUs (AMD EPYC).", "Our DFT code, r²SCAN single point with band energies (12 atoms, 196 k-points, bands at 88 k-points): 12 s on 16 vCPUs (AMD EPYC).", "Together these used 47 vCPU-minutes."]}}